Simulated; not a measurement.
{"material": "amorphous Hf₀.₉Tm₀.₁O₁.₉₅ on 4H-SiC", "family": "amorphous insulators on GaN and silicon carbide", "design": {"channel": "4H-SiC", "host": "Hf", "guest": "Tm", "share": 0.1, "nitrogen": 0}, "what": "one periodic stack of amorphous Hf₀.₉Tm₀.₁O₁.₉₅ and 4H-SiC(0001), with two interfaces", "formula": "Hf32Tm4C120H24O82Si120", "method": "Quenched from the melt with the learned potential PET-MAD, and partly relaxed in r²SCAN (our DFT code) with the channel's inner planes held. The barriers use this stack's line-up, HSE06 edges for the channel, and dielectric-dependent PBE0 edges for the vibrating glass. The channel is two mirrored halves, whose backs are capped with hydrogen and face each other across a gap.", "check_against_measurements": {"summary": "Barriers for holes were compared with 18 photoemission values from three groups, mostly of simple oxides on GaN. A change of insulator within one group's values was 0.63 eV off, against 1.03 eV for predicting no change, but among the metal oxides alone it was hardly better than predicting no change. Barriers for electrons failed the same check (1.6 eV off, no better than no change), and oxynitrides, the interface's own dipole and the other properties are unchecked.", "properties": {"barrier for holes": {"bar": "missed, with an error in a change of 0.63 eV, where 0.5 was allowed and predicting no change gives 1.03", "least_change_taken_as_resolved": "0.65 eV"}}, "failed": {"barrier for electrons": "an error in a change of 1.63 eV, against a bar of 0.50 and 1.60 for predicting no change"}}, "known_limit": "Against 12 measured cases on GaN and SiC, ten of this method's conduction edges were within about 0.8 eV, as often high as low. MgO's was about 3 eV too low, and that of an oxide of Al and Ti 1.5 eV too high. So a change in the barrier for electrons between insulators was no better than predicting none. Where our DFT code holds a lanthanide's 4f shell in the core, it uses pslibrary's PAW files with an added f projector. That projector was set by agreement with VASP, so a repeat in VASP isn't wholly independent.", "caveats": ["The learned potential treated Tm as Lu. DFT has Tm with its 4f shell in the core, so the edges leave out any 4f levels.", "By our own rule, a cell is partly crystallised if its cations' strongest Bragg peak is over half a perfect crystal's. Glassy ones have 0.15 to 0.4 of it, and some lie between.", "The hybrid's gaps of these glasses can miss those of real films by about 2 eV either way. Silica's is 9.9 eV against a measured 8.9 (Afanas'ev and Stesmans, 2000), and MgO's barriers on GaN are 2.3 eV for holes and 0.1 for electrons, against a measured 1.2 and 2.8 (Supardan and colleagues, 2019)."], "against_photoemission": "This very pair wasn't compared. In the check's HfO₂ on 4H-SiC, the insulator's conduction edge over the channel's valence edge is 0.23 eV above one group's measured value, and the barrier for holes is 0.57 eV above one group's measured value. This design may miss by another amount.", "quench_ps": 13.8, "partly_crystallised": false, "strongest_bragg_peak_of_the_cations": 0.313, "barriers_ev": {"electrons": 0.8, "holes": 2.188}, "r2scan_gap_at_one_k_point_ev": 2.905, "largest_force_left_ev_angstrom": 0.101, "structure_from_learned_potential": {"lattice_angstrom": [[9.228, 5.328, 0.0], [-9.228, 5.328, 0.0], [0.0, 0.0, 46.256]], "sites_fractional": [["Si", 0.9978, 0.5008, 0.5922], ["Si", 0.1633, 0.8346, 0.592], ["Si", 0.9982, 0.004, 0.5919], ["Si", 0.1641, 0.3361, 0.592], ["Si", 0.3306, 0.6693, 0.5927], ["Si", 0.3322, 0.1721, 0.5929], ["Si", 0.4993, 0.5016, 0.5939], ["Si", 0.6637, 0.834, 0.5927], ["Si", 0.499, 0.0024, 0.593], ["Si", 0.6617, 0.3357, 0.5942], ["Si", 0.8303, 0.6684, 0.5926], ["Si", 0.8324, 0.1696, 0.593], ["C", 0.1648, 0.669, 0.5788], ["C", 0.3316, 0.0029, 0.5799], ["C", 0.1658, 0.1692, 0.5789], ["C", 0.3331, 0.5032, 0.5798], ["C", 0.4975, 0.8356, 0.5791], ["C", 0.4978, 0.3355, 0.5792], ["C", 0.664, 0.6674, 0.5792], ["C", 0.8311, 0.0013, 0.5792], ["C", 0.6641, 0.1695, 0.5797], ["C", 0.8297, 0.5003, 0.5798], ["C", 0.9981, 0.8359, 0.5789], ["C", 0.9984, 0.3353, 0.5785], ["Si", 0.1665, 0.6671, 0.538], ["Si", 0.3333, 0.0007, 0.5384], ["Si", 0.1667, 0.167, 0.538], ["Si", 0.3336, 0.5008, 0.5385], ["Si", 0.4996, 0.8338, 0.5382], ["Si", 0.4997, 0.3337, 0.5383], ["Si", 0.6659, 0.6665, 0.5383], ["Si", 0.8328, 0.0001, 0.5382], ["Si", 0.6661, 0.1673, 0.5386], ["Si", 0.8322, 0.4995, 0.5385], ["Si", 0.9996, 0.8337, 0.538], ["Si", 0.9996, 0.3336, 0.538], ["C", 0.1667, 0.5, 0.5245], ["C", 0.3333, 0.8333, 0.5245], ["C", 0.1667, 1.0, 0.5245], ["C", 0.3333, 0.3333, 0.5245], ["C", 0.5, 0.6667, 0.5245], ["C", 0.5, 0.1667, 0.5245], ["C", 0.6667, 0.5, 0.5245], ["C", 0.8333, 0.8333, 0.5245], ["C", 0.6667, 1.0, 0.5245], ["C", 0.8333, 0.3333, 0.5245], ["C", 0.0, 0.6667, 0.5245], ["C", 0.0, 0.1667, 0.5245], ["Si", 0.1667, 0.5, 0.4836], ["Si", 0.3333, 0.8333, 0.4836], ["Si", 0.1667, 1.0, 0.4836], ["Si", 0.3333, 0.3333, 0.4836], ["Si", 0.5, 0.6667, 0.4836], ["Si", 0.5, 0.1667, 0.4836], ["Si", 0.6667, 0.5, 0.4836], ["Si", 0.8333, 0.8333, 0.4836], ["Si", 0.6667, 1.0, 0.4836], ["Si", 0.8333, 0.3333, 0.4836], ["Si", 0.0, 0.6667, 0.4836], ["Si", 0.0, 0.1667, 0.4836], ["C", 0.1667, 0.6667, 0.4699], ["C", 0.3333, 0.0, 0.4699], ["C", 0.1667, 0.1667, 0.4699], ["C", 0.3333, 0.5, 0.4699], ["C", 0.5, 0.8333, 0.4699], ["C", 0.5, 0.3333, 0.4699], ["C", 0.6667, 0.6667, 0.4699], ["C", 0.8333, 0.0, 0.4699], ["C", 0.6667, 0.1667, 0.4699], ["C", 0.8333, 0.5, 0.4699], ["C", 0.0, 0.8333, 0.4699], ["C", 0.0, 0.3333, 0.4699], ["Si", 0.1667, 0.6667, 0.4291], ["Si", 0.3333, 0.0, 0.4291], ["Si", 0.1667, 0.1667, 0.4291], ["Si", 0.3333, 0.5, 0.4291], ["Si", 0.5, 0.8333, 0.4291], ["Si", 0.5, 0.3333, 0.4291], ["Si", 0.6667, 0.6667, 0.4291], ["Si", 0.8333, 0.0, 0.4291], ["Si", 0.6667, 0.1667, 0.4291], ["Si", 0.8333, 0.5, 0.4291], ["Si", 0.0, 0.8333, 0.4291], ["Si", 0.0, 0.3333, 0.4291], ["C", 1.0, 0.5, 0.4157], ["C", 0.1667, 0.8333, 0.4157], ["C", 0.0, 0.0, 0.4157], ["C", 0.1667, 0.3333, 0.4157], ["C", 0.3333, 0.6667, 0.4157], ["C", 0.3333, 0.1667, 0.4157], ["C", 0.5, 0.5, 0.4157], ["C", 0.6667, 0.8333, 0.4157], ["C", 0.5, 1.0, 0.4157], ["C", 0.6667, 0.3333, 0.4157], ["C", 0.8333, 0.6667, 0.4157], ["C", 0.8333, 0.1667, 0.4157], ["Si", 1.0, 0.5, 0.3747], ["Si", 0.1667, 0.8333, 0.3747], ["Si", 0.0, 0.0, 0.3747], ["Si", 0.1667, 0.3333, 0.3747], ["Si", 0.3333, 0.6667, 0.3747], ["Si", 0.3333, 0.1667, 0.3747], ["Si", 0.5, 0.5, 0.3747], ["Si", 0.6667, 0.8333, 0.3747], ["Si", 0.5, 1.0, 0.3747], ["Si", 0.6667, 0.3333, 0.3747], ["Si", 0.8333, 0.6667, 0.3747], ["Si", 0.8333, 0.1667, 0.3747], ["C", 0.1667, 0.6667, 0.3611], ["C", 0.3333, 0.0, 0.3611], ["C", 0.1667, 0.1667, 0.3611], ["C", 0.3333, 0.5, 0.3611], ["C", 0.5, 0.8333, 0.3611], ["C", 0.5, 0.3333, 0.3611], ["C", 0.6667, 0.6667, 0.3611], ["C", 0.8333, 0.0, 0.3611], ["C", 0.6667, 0.1667, 0.3611], ["C", 0.8333, 0.5, 0.3611], ["C", 0.0, 0.8333, 0.3611], ["C", 0.0, 0.3333, 0.3611], ["H", 0.1667, 0.6667, 0.3379], ["H", 0.3333, 0.0, 0.3379], ["H", 0.1667, 0.1667, 0.3379], ["H", 0.3333, 0.5, 0.3379], ["H", 0.5, 0.8333, 0.3379], ["H", 0.5, 0.3333, 0.3379], ["H", 0.6667, 0.6667, 0.3379], ["H", 0.8333, 0.0, 0.3379], ["H", 0.6667, 0.1667, 0.3379], ["H", 0.8333, 0.5, 0.3379], ["H", 0.0, 0.8333, 0.3379], ["H", 0.0, 0.3333, 0.3379], ["Si", 0.0024, 0.5011, 0.0009], ["Si", 0.168, 0.837, 0.9992], ["Si", 0.0053, 0.0023, 0.0006], ["Si", 0.1642, 0.3362, 0.998], ["Si", 0.3346, 0.6696, 0.9996], ["Si", 0.3393, 0.1701, 0.9987], ["Si", 0.5096, 0.5105, 0.9964], ["Si", 0.6663, 0.8379, 0.0002], ["Si", 0.499, 0.0016, 0.001], ["Si", 0.6677, 0.3344, 0.0009], ["Si", 0.8359, 0.6724, 0.0], ["Si", 0.8322, 0.1675, 0.0016], ["C", 0.1686, 0.6699, 0.0132], ["C", 0.3338, 0.0028, 0.0137], ["C", 0.1718, 0.1722, 0.0123], ["C", 0.3358, 0.5018, 0.0111], ["C", 0.4995, 0.8354, 0.0137], ["C", 0.5023, 0.339, 0.0121], ["C", 0.6697, 0.6723, 0.0134], ["C", 0.836, 0.0012, 0.0137], ["C", 0.6654, 0.1675, 0.0143], ["C", 0.8348, 0.503, 0.0131], ["C", 0.0024, 0.8354, 0.0138], ["C", 0.0007, 0.3347, 0.0143], ["Si", 0.1672, 0.6675, 0.0543], ["Si", 0.3331, 0.0005, 0.0544], ["Si", 0.1681, 0.1682, 0.0538], ["Si", 0.3339, 0.4999, 0.0533], ["Si", 0.4996, 0.8333, 0.0546], ["Si", 0.4999, 0.3347, 0.0537], ["Si", 0.6669, 0.6675, 0.0542], ["Si", 0.8339, 0.9997, 0.0545], ["Si", 0.6662, 0.1668, 0.0549], ["Si", 0.8334, 0.5005, 0.0543], ["Si", 0.0003, 0.8336, 0.0545], ["Si", 0.0006, 0.3336, 0.0547], ["C", 0.1667, 0.5, 0.0679], ["C", 0.3333, 0.8333, 0.0679], ["C", 0.1667, 1.0, 0.0679], ["C", 0.3333, 0.3333, 0.0679], ["C", 0.5, 0.6667, 0.0679], ["C", 0.5, 0.1667, 0.0679], ["C", 0.6667, 0.5, 0.0679], ["C", 0.8333, 0.8333, 0.0679], ["C", 0.6667, 1.0, 0.0679], ["C", 0.8333, 0.3333, 0.0679], ["C", 0.0, 0.6667, 0.0679], ["C", 0.0, 0.1667, 0.0679], ["Si", 0.1667, 0.5, 0.1089], ["Si", 0.3333, 0.8333, 0.1089], ["Si", 0.1667, 1.0, 0.1089], ["Si", 0.3333, 0.3333, 0.1089], ["Si", 0.5, 0.6667, 0.1089], ["Si", 0.5, 0.1667, 0.1089], ["Si", 0.6667, 0.5, 0.1089], ["Si", 0.8333, 0.8333, 0.1089], ["Si", 0.6667, 1.0, 0.1089], ["Si", 0.8333, 0.3333, 0.1089], ["Si", 0.0, 0.6667, 0.1089], ["Si", 0.0, 0.1667, 0.1089], ["C", 0.1667, 0.6667, 0.1225], ["C", 0.3333, 0.0, 0.1225], ["C", 0.1667, 0.1667, 0.1225], ["C", 0.3333, 0.5, 0.1225], ["C", 0.5, 0.8333, 0.1225], ["C", 0.5, 0.3333, 0.1225], ["C", 0.6667, 0.6667, 0.1225], ["C", 0.8333, 0.0, 0.1225], ["C", 0.6667, 0.1667, 0.1225], ["C", 0.8333, 0.5, 0.1225], ["C", 0.0, 0.8333, 0.1225], ["C", 0.0, 0.3333, 0.1225], ["Si", 0.1667, 0.6667, 0.1633], ["Si", 0.3333, 0.0, 0.1633], ["Si", 0.1667, 0.1667, 0.1633], ["Si", 0.3333, 0.5, 0.1633], ["Si", 0.5, 0.8333, 0.1633], ["Si", 0.5, 0.3333, 0.1633], ["Si", 0.6667, 0.6667, 0.1633], ["Si", 0.8333, 0.0, 0.1633], ["Si", 0.6667, 0.1667, 0.1633], ["Si", 0.8333, 0.5, 0.1633], ["Si", 0.0, 0.8333, 0.1633], ["Si", 0.0, 0.3333, 0.1633], ["C", 1.0, 0.5, 0.1768], ["C", 0.1667, 0.8333, 0.1768], ["C", 0.0, 0.0, 0.1768], ["C", 0.1667, 0.3333, 0.1768], ["C", 0.3333, 0.6667, 0.1768], ["C", 0.3333, 0.1667, 0.1768], ["C", 0.5, 0.5, 0.1768], ["C", 0.6667, 0.8333, 0.1768], ["C", 0.5, 1.0, 0.1768], ["C", 0.6667, 0.3333, 0.1768], ["C", 0.8333, 0.6667, 0.1768], ["C", 0.8333, 0.1667, 0.1768], ["Si", 1.0, 0.5, 0.2177], ["Si", 0.1667, 0.8333, 0.2177], ["Si", 0.0, 0.0, 0.2177], ["Si", 0.1667, 0.3333, 0.2177], ["Si", 0.3333, 0.6667, 0.2177], ["Si", 0.3333, 0.1667, 0.2177], ["Si", 0.5, 0.5, 0.2177], ["Si", 0.6667, 0.8333, 0.2177], ["Si", 0.5, 1.0, 0.2177], ["Si", 0.6667, 0.3333, 0.2177], ["Si", 0.8333, 0.6667, 0.2177], ["Si", 0.8333, 0.1667, 0.2177], ["C", 0.1667, 0.6667, 0.2314], ["C", 0.3333, 0.0, 0.2314], ["C", 0.1667, 0.1667, 0.2314], ["C", 0.3333, 0.5, 0.2314], ["C", 0.5, 0.8333, 0.2314], ["C", 0.5, 0.3333, 0.2314], ["C", 0.6667, 0.6667, 0.2314], ["C", 0.8333, 0.0, 0.2314], ["C", 0.6667, 0.1667, 0.2314], ["C", 0.8333, 0.5, 0.2314], ["C", 0.0, 0.8333, 0.2314], ["C", 0.0, 0.3333, 0.2314], ["H", 0.1667, 0.6667, 0.2545], ["H", 0.3333, 0.0, 0.2545], ["H", 0.1667, 0.1667, 0.2545], ["H", 0.3333, 0.5, 0.2545], ["H", 0.5, 0.8333, 0.2545], ["H", 0.5, 0.3333, 0.2545], ["H", 0.6667, 0.6667, 0.2545], ["H", 0.8333, 0.0, 0.2545], ["H", 0.6667, 0.1667, 0.2545], ["H", 0.8333, 0.5, 0.2545], ["H", 0.0, 0.8333, 0.2545], ["H", 0.0, 0.3333, 0.2545], ["Hf", 0.5295, 0.5572, 0.8128], ["Hf", 0.3533, 0.7459, 0.7736], ["O", 0.6511, 0.8392, 0.9647], ["Hf", 0.5082, 0.8089, 0.6576], ["O", 0.852, 0.0336, 0.7887], ["O", 0.545, 0.7224, 0.9129], ["O", 0.365, 0.396, 0.7386], ["O", 0.6859, 0.3183, 0.9068], ["O", 0.8382, 0.8338, 0.6858], ["O", 0.131, 0.5991, 0.792], ["O", 0.1597, 0.8355, 0.6285], ["O", 0.8072, 0.2595, 0.8], ["O", 0.8181, 0.3536, 0.8553], ["O", 0.5203, 0.9459, 0.7784], ["O", 0.0703, 0.8713, 0.9008], ["O", 0.3482, 0.6737, 0.7355], ["Hf", 0.7251, 0.4712, 0.8722], ["O", 0.5974, 0.4336, 0.7034], ["O", 0.9803, 0.1853, 0.685], ["O", 0.3675, 0.0907, 0.9074], ["Hf", 0.7541, 0.1698, 0.881], ["O", 0.2289, 0.4506, 0.9046], ["O", 0.2902, 0.7495, 0.9123], ["Tm", 0.8378, 0.5019, 0.9387], ["Hf", 0.9651, 0.1492, 0.9397], ["O", 0.2196, 0.8379, 0.7638], ["O", 0.2415, 0.8932, 0.8542], ["O", 0.3942, 0.4809, 0.8457], ["O", 0.8527, 0.0776, 0.8599], ["O", 0.7454, 0.5932, 0.9082], ["Hf", 0.401, 0.0953, 0.8599], ["O", 0.5029, 0.4907, 0.6291], ["Hf", 0.8779, 0.7289, 0.8248], ["O", 0.3325, 0.177, 0.6296], ["O", 0.727, 0.7307, 0.7971], ["Hf", 0.3272, 0.0033, 0.6568], ["O", 0.546, 0.3195, 0.8518], ["O", 0.0171, 0.5637, 0.9112], ["O", 0.147, 0.1481, 0.7918], ["O", 0.3116, 0.3312, 0.6792], ["O", 0.6151, 0.2334, 0.7606], ["Hf", 0.9652, 0.8342, 0.6552], ["O", 0.7031, 0.8871, 0.7401], ["O", 0.4957, 0.0004, 0.9651], ["O", 0.8672, 0.5496, 0.8009], ["O", 0.1378, 0.3344, 0.9624], ["Tm", 0.6242, 0.2898, 0.8079], ["O", 0.8262, 0.1594, 0.9668], ["Hf", 0.5379, 0.168, 0.9352], ["O", 0.6882, 0.604, 0.8453], ["Tm", 0.701, 0.1962, 0.6575], ["O", 0.5647, 0.072, 0.8585], ["O", 0.0041, 0.0105, 0.6281], ["O", 0.8439, 0.9361, 0.9173], ["O", 0.5424, 0.5397, 0.9618], ["Hf", 0.7158, 0.1026, 0.7689], ["O", 0.8366, 0.6823, 0.6277], ["O", 0.8321, 0.1749, 0.6276], ["Hf", 0.1355, 0.7242, 0.8799], ["Hf", 0.9873, 0.4674, 0.824], ["Hf", 0.962, 0.3561, 0.7108], ["O", 0.0068, 0.5008, 0.9655], ["O", 0.0228, 0.0108, 0.9652], ["Tm", 0.8311, 0.5749, 0.7047], ["O", 0.1681, 0.8502, 0.9641], ["O", 0.3536, 0.1588, 0.9626], ["O", 0.326, 0.6773, 0.6287], ["O", 0.1446, 0.5618, 0.856], ["O", 0.9963, 0.0322, 0.7361], ["O", 0.6676, 0.3264, 0.965], ["O", 0.4941, 0.0016, 0.6294], ["O", 0.1233, 0.1342, 0.9158], ["O", 0.395, 0.1086, 0.8139], ["O", 0.6458, 0.3332, 0.6301], ["Hf", 0.2397, 0.013, 0.7855], ["O", 0.9226, 0.248, 0.9092], ["Hf", 0.1684, 0.5396, 0.9333], ["O", 0.3145, 0.1418, 0.7502], ["O", 0.0683, 0.3329, 0.8259], ["Hf", 0.1815, 0.0012, 0.9355], ["Hf", 0.8414, 0.8609, 0.7633], ["O", 0.9621, 0.9236, 0.8422], ["Hf", 0.3239, 0.519, 0.7101], ["O", 0.3332, 0.6749, 0.9635], ["Hf", 0.0102, 0.6606, 0.767], ["Hf", 0.1626, 0.2161, 0.7507], ["Hf", 0.983, 0.119, 0.8237], ["Hf", 0.6953, 0.7136, 0.9349], ["O", 0.8124, 0.1678, 0.7294], ["O", 0.4772, 0.6507, 0.683], ["O", 0.6569, 0.9878, 0.6795], ["Hf", 0.8144, 0.9938, 0.7046], ["O", 0.9569, 0.518, 0.7341], ["O", 0.6053, 0.0401, 0.9151], ["O", 0.0095, 0.5111, 0.6273], ["O", 0.0173, 0.8485, 0.7898], ["O", 0.1489, 0.5015, 0.6862], ["O", 0.6488, 0.8275, 0.6276], ["Hf", 0.9891, 0.001, 0.8841], ["Hf", 0.1458, 0.6385, 0.6566], ["O", 0.5408, 0.4147, 0.7846], ["O", 0.8605, 0.6981, 0.7438], ["Hf", 0.2102, 0.4035, 0.8632], ["O", 0.1197, 0.3658, 0.7371], ["O", 0.9401, 0.6324, 0.8559], ["Hf", 0.5114, 0.3282, 0.7434], ["O", 0.0125, 0.6964, 0.6767], ["O", 0.1594, 0.3279, 0.6271], ["O", 0.8376, 0.676, 0.9643], ["O", 0.155, 0.0146, 0.6725], ["O", 0.8255, 0.3796, 0.6849], ["Hf", 0.1302, 0.1915, 0.6578], ["O", 0.4248, 0.6415, 0.7963], ["Hf", 0.4846, 0.8394, 0.9334], ["O", 0.4876, 0.173, 0.6758], ["O", 0.1397, 0.1829, 0.8594], ["O", 0.3279, 0.8288, 0.6731], ["Hf", 0.499, 0.3626, 0.6611]]}, "structure_after_r2scan": {"lattice_angstrom": [[9.228, 5.328, 0.0], [-9.228, 5.328, 0.0], [0.0, 0.0, 46.256]], "sites_fractional": [["Si", 0.999, 0.4985, 0.5921], ["Si", 0.1641, 0.8315, 0.5919], ["Si", 0.9983, 0.0003, 0.5918], ["Si", 0.1645, 0.3331, 0.5921], ["Si", 0.3315, 0.666, 0.5925], ["Si", 0.3326, 0.1689, 0.5929], ["Si", 0.5001, 0.498, 0.5939], ["Si", 0.6638, 0.8308, 0.5925], ["Si", 0.4999, 0.9995, 0.5928], ["Si", 0.663, 0.3326, 0.594], ["Si", 0.8311, 0.6659, 0.5924], ["Si", 0.8334, 0.1667, 0.5928], ["C", 0.1658, 0.6666, 0.5787], ["C", 0.3323, 0.0004, 0.58], ["C", 0.166, 0.1664, 0.5789], ["C", 0.3337, 0.5002, 0.5799], ["C", 0.498, 0.8329, 0.579], ["C", 0.4985, 0.3324, 0.5792], ["C", 0.6645, 0.6648, 0.5792], ["C", 0.8314, 0.9984, 0.5792], ["C", 0.6651, 0.1669, 0.5796], ["C", 0.8308, 0.4982, 0.5798], ["C", 0.9989, 0.8333, 0.5789], ["C", 0.9992, 0.3331, 0.5785], ["Si", 0.1666, 0.6666, 0.538], ["Si", 0.3333, 0.0003, 0.5384], ["Si", 0.1667, 0.1666, 0.5381], ["Si", 0.3337, 0.5002, 0.5385], ["Si", 0.4996, 0.8333, 0.5382], ["Si", 0.4998, 0.3331, 0.5384], ["Si", 0.6659, 0.6659, 0.5383], ["Si", 0.8329, 0.9995, 0.5382], ["Si", 0.6663, 0.1669, 0.5385], ["Si", 0.8323, 0.4991, 0.5385], ["Si", 0.9997, 0.8333, 0.538], ["Si", 0.9997, 0.3332, 0.538], ["C", 0.1667, 0.5, 0.5245], ["C", 0.3333, 0.8333, 0.5245], ["C", 0.1667, 1.0, 0.5245], ["C", 0.3333, 0.3333, 0.5245], ["C", 0.5, 0.6667, 0.5245], ["C", 0.5, 0.1667, 0.5245], ["C", 0.6667, 0.5, 0.5245], ["C", 0.8333, 0.8333, 0.5245], ["C", 0.6667, 1.0, 0.5245], ["C", 0.8333, 0.3333, 0.5245], ["C", 0.0, 0.6667, 0.5245], ["C", 0.0, 0.1667, 0.5245], ["Si", 0.1667, 0.5, 0.4836], ["Si", 0.3333, 0.8333, 0.4836], ["Si", 0.1667, 1.0, 0.4836], ["Si", 0.3333, 0.3333, 0.4836], ["Si", 0.5, 0.6667, 0.4836], ["Si", 0.5, 0.1667, 0.4836], ["Si", 0.6667, 0.5, 0.4836], ["Si", 0.8333, 0.8333, 0.4836], ["Si", 0.6667, 1.0, 0.4836], ["Si", 0.8333, 0.3333, 0.4836], ["Si", 0.0, 0.6667, 0.4836], ["Si", 0.0, 0.1667, 0.4836], ["C", 0.1667, 0.6667, 0.4699], ["C", 0.3333, 0.0, 0.4699], ["C", 0.1667, 0.1667, 0.4699], ["C", 0.3333, 0.5, 0.4699], ["C", 0.5, 0.8333, 0.4699], ["C", 0.5, 0.3333, 0.4699], ["C", 0.6667, 0.6667, 0.4699], ["C", 0.8333, 0.0, 0.4699], ["C", 0.6667, 0.1667, 0.4699], ["C", 0.8333, 0.5, 0.4699], ["C", 0.0, 0.8333, 0.4699], ["C", 0.0, 0.3333, 0.4699], ["Si", 0.1667, 0.6667, 0.4291], ["Si", 0.3333, 0.0, 0.4291], ["Si", 0.1667, 0.1667, 0.4291], ["Si", 0.3333, 0.5, 0.4291], ["Si", 0.5, 0.8333, 0.4291], ["Si", 0.5, 0.3333, 0.4291], ["Si", 0.6667, 0.6667, 0.4291], ["Si", 0.8333, 0.0, 0.4291], ["Si", 0.6667, 0.1667, 0.4291], ["Si", 0.8333, 0.5, 0.4291], ["Si", 0.0, 0.8333, 0.4291], ["Si", 0.0, 0.3333, 0.4291], ["C", 1.0, 0.5, 0.4157], ["C", 0.1667, 0.8333, 0.4157], ["C", 0.0, 0.0, 0.4157], ["C", 0.1667, 0.3333, 0.4157], ["C", 0.3333, 0.6667, 0.4157], ["C", 0.3333, 0.1667, 0.4157], ["C", 0.5, 0.5, 0.4157], ["C", 0.6667, 0.8333, 0.4157], ["C", 0.5, 1.0, 0.4157], ["C", 0.6667, 0.3333, 0.4157], ["C", 0.8333, 0.6667, 0.4157], ["C", 0.8333, 0.1667, 0.4157], ["Si", 1.0, 0.5, 0.3747], ["Si", 0.1667, 0.8333, 0.3747], ["Si", 0.0, 0.0, 0.3747], ["Si", 0.1667, 0.3333, 0.3747], ["Si", 0.3333, 0.6667, 0.3747], ["Si", 0.3333, 0.1667, 0.3747], ["Si", 0.5, 0.5, 0.3747], ["Si", 0.6667, 0.8333, 0.3747], ["Si", 0.5, 1.0, 0.3747], ["Si", 0.6667, 0.3333, 0.3747], ["Si", 0.8333, 0.6667, 0.3747], ["Si", 0.8333, 0.1667, 0.3747], ["C", 0.1667, 0.6667, 0.3611], ["C", 0.3333, 0.0, 0.3611], ["C", 0.1667, 0.1667, 0.3611], ["C", 0.3333, 0.5, 0.3611], ["C", 0.5, 0.8333, 0.3611], ["C", 0.5, 0.3333, 0.3611], ["C", 0.6667, 0.6667, 0.3611], ["C", 0.8333, 0.0, 0.3611], ["C", 0.6667, 0.1667, 0.3611], ["C", 0.8333, 0.5, 0.3611], ["C", 0.0, 0.8333, 0.3611], ["C", 0.0, 0.3333, 0.3611], ["H", 0.1667, 0.6667, 0.3379], ["H", 0.3333, 0.0, 0.3379], ["H", 0.1667, 0.1667, 0.3379], ["H", 0.3333, 0.5, 0.3379], ["H", 0.5, 0.8333, 0.3379], ["H", 0.5, 0.3333, 0.3379], ["H", 0.6667, 0.6667, 0.3379], ["H", 0.8333, 0.0, 0.3379], ["H", 0.6667, 0.1667, 0.3379], ["H", 0.8333, 0.5, 0.3379], ["H", 0.0, 0.8333, 0.3379], ["H", 0.0, 0.3333, 0.3379], ["Si", 0.0024, 0.4986, 0.0012], ["Si", 0.1672, 0.8333, 0.9996], ["Si", 0.0046, 0.999, 0.0006], ["Si", 0.1631, 0.3325, 0.9981], ["Si", 0.3336, 0.666, 0.9999], ["Si", 0.3387, 0.1664, 0.9986], ["Si", 0.5076, 0.5062, 0.9968], ["Si", 0.6655, 0.8343, 0.0001], ["Si", 0.4986, 0.9981, 0.0009], ["Si", 0.6665, 0.3309, 0.0008], ["Si", 0.8349, 0.6691, 0.0], ["Si", 0.8319, 0.1649, 0.0011], ["C", 0.1683, 0.6672, 0.0134], ["C", 0.3336, 0.9998, 0.0137], ["C", 0.1712, 0.1692, 0.0122], ["C", 0.3344, 0.4985, 0.0113], ["C", 0.499, 0.8324, 0.0137], ["C", 0.5013, 0.3356, 0.0121], ["C", 0.6688, 0.6693, 0.0135], ["C", 0.8353, 0.9988, 0.0134], ["C", 0.6653, 0.1647, 0.0141], ["C", 0.834, 0.4999, 0.013], ["C", 0.0015, 0.8324, 0.0139], ["C", 0.9997, 0.3318, 0.0142], ["Si", 0.1672, 0.6671, 0.0543], ["Si", 0.3331, 1.0, 0.0543], ["Si", 0.1681, 0.1678, 0.0538], ["Si", 0.3335, 0.4992, 0.0534], ["Si", 0.4995, 0.8329, 0.0545], ["Si", 0.4996, 0.3339, 0.0537], ["Si", 0.6669, 0.6671, 0.0541], ["Si", 0.8337, 0.9992, 0.0543], ["Si", 0.6662, 0.1662, 0.0547], ["Si", 0.8332, 0.5, 0.0543], ["Si", 0.0, 0.833, 0.0545], ["Si", 0.0002, 0.3329, 0.0546], ["C", 0.1667, 0.5, 0.0679], ["C", 0.3333, 0.8333, 0.0679], ["C", 0.1667, 1.0, 0.0679], ["C", 0.3333, 0.3333, 0.0679], ["C", 0.5, 0.6667, 0.0679], ["C", 0.5, 0.1667, 0.0679], ["C", 0.6667, 0.5, 0.0679], ["C", 0.8333, 0.8333, 0.0679], ["C", 0.6667, 1.0, 0.0679], ["C", 0.8333, 0.3333, 0.0679], ["C", 0.0, 0.6667, 0.0679], ["C", 0.0, 0.1667, 0.0679], ["Si", 0.1667, 0.5, 0.1089], ["Si", 0.3333, 0.8333, 0.1089], ["Si", 0.1667, 1.0, 0.1089], ["Si", 0.3333, 0.3333, 0.1089], ["Si", 0.5, 0.6667, 0.1089], ["Si", 0.5, 0.1667, 0.1089], ["Si", 0.6667, 0.5, 0.1089], ["Si", 0.8333, 0.8333, 0.1089], ["Si", 0.6667, 1.0, 0.1089], ["Si", 0.8333, 0.3333, 0.1089], ["Si", 0.0, 0.6667, 0.1089], ["Si", 0.0, 0.1667, 0.1089], ["C", 0.1667, 0.6667, 0.1225], ["C", 0.3333, 0.0, 0.1225], ["C", 0.1667, 0.1667, 0.1225], ["C", 0.3333, 0.5, 0.1225], ["C", 0.5, 0.8333, 0.1225], ["C", 0.5, 0.3333, 0.1225], ["C", 0.6667, 0.6667, 0.1225], ["C", 0.8333, 0.0, 0.1225], ["C", 0.6667, 0.1667, 0.1225], ["C", 0.8333, 0.5, 0.1225], ["C", 0.0, 0.8333, 0.1225], ["C", 0.0, 0.3333, 0.1225], ["Si", 0.1667, 0.6667, 0.1633], ["Si", 0.3333, 0.0, 0.1633], ["Si", 0.1667, 0.1667, 0.1633], ["Si", 0.3333, 0.5, 0.1633], ["Si", 0.5, 0.8333, 0.1633], ["Si", 0.5, 0.3333, 0.1633], ["Si", 0.6667, 0.6667, 0.1633], ["Si", 0.8333, 0.0, 0.1633], ["Si", 0.6667, 0.1667, 0.1633], ["Si", 0.8333, 0.5, 0.1633], ["Si", 0.0, 0.8333, 0.1633], ["Si", 0.0, 0.3333, 0.1633], ["C", 1.0, 0.5, 0.1768], ["C", 0.1667, 0.8333, 0.1768], ["C", 0.0, 0.0, 0.1768], ["C", 0.1667, 0.3333, 0.1768], ["C", 0.3333, 0.6667, 0.1768], ["C", 0.3333, 0.1667, 0.1768], ["C", 0.5, 0.5, 0.1768], ["C", 0.6667, 0.8333, 0.1768], ["C", 0.5, 1.0, 0.1768], ["C", 0.6667, 0.3333, 0.1768], ["C", 0.8333, 0.6667, 0.1768], ["C", 0.8333, 0.1667, 0.1768], ["Si", 1.0, 0.5, 0.2177], ["Si", 0.1667, 0.8333, 0.2177], ["Si", 0.0, 0.0, 0.2177], ["Si", 0.1667, 0.3333, 0.2177], ["Si", 0.3333, 0.6667, 0.2177], ["Si", 0.3333, 0.1667, 0.2177], ["Si", 0.5, 0.5, 0.2177], ["Si", 0.6667, 0.8333, 0.2177], ["Si", 0.5, 1.0, 0.2177], ["Si", 0.6667, 0.3333, 0.2177], ["Si", 0.8333, 0.6667, 0.2177], ["Si", 0.8333, 0.1667, 0.2177], ["C", 0.1667, 0.6667, 0.2314], ["C", 0.3333, 0.0, 0.2314], ["C", 0.1667, 0.1667, 0.2314], ["C", 0.3333, 0.5, 0.2314], ["C", 0.5, 0.8333, 0.2314], ["C", 0.5, 0.3333, 0.2314], ["C", 0.6667, 0.6667, 0.2314], ["C", 0.8333, 0.0, 0.2314], ["C", 0.6667, 0.1667, 0.2314], ["C", 0.8333, 0.5, 0.2314], ["C", 0.0, 0.8333, 0.2314], ["C", 0.0, 0.3333, 0.2314], ["H", 0.1667, 0.6667, 0.2545], ["H", 0.3333, 0.0, 0.2545], ["H", 0.1667, 0.1667, 0.2545], ["H", 0.3333, 0.5, 0.2545], ["H", 0.5, 0.8333, 0.2545], ["H", 0.5, 0.3333, 0.2545], ["H", 0.6667, 0.6667, 0.2545], ["H", 0.8333, 0.0, 0.2545], ["H", 0.6667, 0.1667, 0.2545], ["H", 0.8333, 0.5, 0.2545], ["H", 0.0, 0.8333, 0.2545], ["H", 0.0, 0.3333, 0.2545], ["Hf", 0.5266, 0.5297, 0.8133], ["Hf", 0.3548, 0.7234, 0.7744], ["O", 0.6494, 0.8321, 0.9645], ["Hf", 0.5091, 0.7971, 0.6581], ["O", 0.8497, 0.0085, 0.7891], ["O", 0.5416, 0.7132, 0.9128], ["O", 0.3716, 0.3769, 0.7387], ["O", 0.6903, 0.3073, 0.907], ["O", 0.8391, 0.8208, 0.6857], ["O", 0.1314, 0.5725, 0.7911], ["O", 0.1621, 0.8308, 0.6283], ["O", 0.8145, 0.2367, 0.8002], ["O", 0.8089, 0.3381, 0.8532], ["O", 0.5225, 0.9227, 0.78], ["O", 0.0715, 0.859, 0.9013], ["O", 0.3538, 0.6553, 0.7361], ["Hf", 0.7207, 0.4581, 0.8728], ["O", 0.6019, 0.4175, 0.7043], ["O", 0.982, 0.1703, 0.6847], ["O", 0.3682, 0.0805, 0.9077], ["Hf", 0.7506, 0.1563, 0.8803], ["O", 0.2285, 0.438, 0.9053], ["O", 0.2875, 0.7366, 0.9123], ["Tm", 0.8382, 0.495, 0.9391], ["Hf", 0.9642, 0.1396, 0.9394], ["O", 0.2218, 0.8182, 0.7654], ["O", 0.243, 0.8737, 0.8548], ["O", 0.3882, 0.4608, 0.8461], ["O", 0.8465, 0.0613, 0.8593], ["O", 0.7383, 0.5792, 0.9087], ["Hf", 0.3949, 0.0785, 0.8608], ["O", 0.5041, 0.4843, 0.6292], ["Hf", 0.8747, 0.7097, 0.825], ["O", 0.3322, 0.1712, 0.6297], ["O", 0.7236, 0.7035, 0.7962], ["Hf", 0.3283, 0.9936, 0.6567], ["O", 0.5385, 0.3033, 0.853], ["O", 0.0149, 0.5452, 0.9113], ["O", 0.1449, 0.1284, 0.7914], ["O", 0.3143, 0.3211, 0.6792], ["O", 0.615, 0.2065, 0.7621], ["Hf", 0.9687, 0.8257, 0.6551], ["O", 0.7055, 0.8745, 0.7404], ["O", 0.4969, 0.9949, 0.9649], ["O", 0.8741, 0.5349, 0.8016], ["O", 0.1372, 0.3283, 0.9622], ["Tm", 0.6224, 0.2533, 0.8112], ["O", 0.8274, 0.1564, 0.9661], ["Hf", 0.5386, 0.1599, 0.9354], ["O", 0.6841, 0.5884, 0.8455], ["Tm", 0.6999, 0.184, 0.6574], ["O", 0.5666, 0.0677, 0.8551], ["O", 0.0061, 0.003, 0.628], ["O", 0.842, 0.9241, 0.9176], ["O", 0.5375, 0.5322, 0.9622], ["Hf", 0.7162, 0.0779, 0.7686], ["O", 0.8381, 0.6777, 0.6275], ["O", 0.8335, 0.1689, 0.6273], ["Hf", 0.1305, 0.7047, 0.8803], ["Hf", 0.9873, 0.4409, 0.8226], ["Hf", 0.9676, 0.3417, 0.7108], ["O", 0.0083, 0.4982, 0.9658], ["O", 0.0222, 0.005, 0.9651], ["Tm", 0.836, 0.5596, 0.7046], ["O", 0.1672, 0.8426, 0.9643], ["O", 0.3529, 0.1532, 0.9625], ["O", 0.3276, 0.6716, 0.6286], ["O", 0.135, 0.5394, 0.8558], ["O", 0.9975, 0.0136, 0.7362], ["O", 0.6657, 0.3208, 0.9649], ["O", 0.4954, 0.9974, 0.6292], ["O", 0.1205, 0.1215, 0.9155], ["O", 0.3867, 0.0883, 0.815], ["O", 0.6478, 0.326, 0.63], ["Hf", 0.2378, 0.9938, 0.7859], ["O", 0.9239, 0.233, 0.9073], ["Hf", 0.1689, 0.5278, 0.934], ["O", 0.3173, 0.1209, 0.7505], ["O", 0.0732, 0.3132, 0.8259], ["Hf", 0.1814, 0.9931, 0.936], ["Hf", 0.8402, 0.8399, 0.7634], ["O", 0.957, 0.9051, 0.8423], ["Hf", 0.3282, 0.5012, 0.7102], ["O", 0.3325, 0.6686, 0.9638], ["Hf", 0.0128, 0.6431, 0.7675], ["Hf", 0.1671, 0.1968, 0.7503], ["Hf", 0.9782, 0.0987, 0.824], ["Hf", 0.689, 0.7008, 0.9353], ["O", 0.8182, 0.1543, 0.7299], ["O", 0.479, 0.6368, 0.6828], ["O", 0.6596, 0.9762, 0.6797], ["Hf", 0.8178, 0.981, 0.7046], ["O", 0.9617, 0.5024, 0.7342], ["O", 0.6012, 0.0288, 0.9137], ["O", 0.0124, 0.5068, 0.6272], ["O", 0.0165, 0.83, 0.7901], ["O", 0.1545, 0.4898, 0.6862], ["O", 0.6479, 0.8213, 0.6275], ["Hf", 0.9863, 0.9833, 0.8845], ["Hf", 0.149, 0.6269, 0.657], ["O", 0.5421, 0.3859, 0.7865], ["O", 0.8651, 0.6815, 0.7438], ["Hf", 0.2062, 0.3842, 0.8641], ["O", 0.1267, 0.3473, 0.736], ["O", 0.9331, 0.6224, 0.8583], ["Hf", 0.516, 0.3073, 0.7449], ["O", 0.0148, 0.6857, 0.6763], ["O", 0.1606, 0.323, 0.6272], ["O", 0.835, 0.6698, 0.9643], ["O", 0.1567, 0.0058, 0.6724], ["O", 0.8327, 0.3664, 0.6847], ["Hf", 0.1338, 0.1831, 0.657], ["O", 0.4247, 0.6132, 0.7954], ["Hf", 0.482, 0.83, 0.9334], ["O", 0.4893, 0.1639, 0.6753], ["O", 0.1366, 0.1629, 0.8598], ["O", 0.3303, 0.8196, 0.6731], ["Hf", 0.5015, 0.3549, 0.6609]]}, "definitions": "The barrier for holes is the channel's valence edge less the insulator's, and that for electrons is the insulator's conduction edge less the channel's. By our own rule, the glass's valence edge passes over one filled level for every 20 anions, which in oxides usually puts it 0.2 to 0.7 eV under the highest, and with nitrogen can put it further. Its conduction edge passes over up to as many empty levels that are spread over fewer than ten atoms.", "run_times": ["r²SCAN and HSE06 on the channel's crystal in our DFT code (8 atoms): 8 s on 16 vCPUs (Intel Xeon).", "melt, quench and vibrations of the glass with PET-MAD, 6 runs (106 atoms): 1,986 to 2,251 s each on 4 vCPUs (AMD EPYC).", "r²SCAN relaxation of the glass in our DFT code, 6 runs (106 atoms): 213 to 810 s each on 16 vCPUs (AMD EPYC, Intel Xeon).", "levels of the glass in our DFT code, once with HSE06 and twice with dielectric-dependent PBE0, 6 runs (106 atoms): 457 to 835 s each on 16 vCPUs (AMD EPYC, Intel Xeon).", "melt and quench of the insulator on the channel with PET-MAD, 10 runs (286 atoms): 1,159 to 1,837 s each on 16 vCPUs (AMD EPYC).", "r²SCAN relaxation of the stack in our DFT code, 10 runs (382 atoms): 309 to 1,079 s each on 16 vCPUs (AMD EPYC, Intel Xeon)."]}